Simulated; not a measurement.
{"formula": "Ba2MgRh4Sb3", "space_group": "P-4m2", "property": "Mössbauer parameters", "of": {"nucleus": "121Sb"}, "method": {"name": "r²SCAN", "program": "dft", "known_error": "In our tests its isomer shifts missed 16 measured ones by 0.5 mm/s on average, and its quadrupole couplings missed 83 measured ones of various elements, three of them Sb's, by 10% in the median."}, "notes": ["The parameters are for atoms at rest. Velocities are for the γ ray of 37.13 keV. The coupling is eQVzz, for the ground level's tabulated quadrupole moment Q of −543 mb (Stone, IAEA, INDC(NDS)-0833, 2021). A site's number counts its element's sites in the structure's order.", "The hyperfine field rests on the calculated magnetic order, leaves out its orbital and dipolar parts, and isn't given as a value. At Sb in Pd₂MnSb it was 15% too large (Phys. Rev. C 13, OSTI 7362589).", "The isomer shift is against InSb, from the density at the nucleus by a straight line that is fitted to the measured shifts of 16 sites. In our tests that line put InSb itself at +0.47 mm/s, and not at zero. How well it ranks similar crystals hasn't been tested.", "Spin–orbit coupling is left out, which can move the gradients at and beside Sb. In our tests it moved some heavy elements' by next to nothing, and Bi's in Bi₂Se₃ by over half.", "The gradients are those of the magnetic state, whose order, uneven filling of the orbitals or slight distortion can give a site a gradient or an asymmetry that the structure's symmetry forbids.", "Where the asymmetry is near 1, the signs and Vzz's axis say little.", "The remaining notes are on the crystal's structure and ground state.", "The magnetic orders were compared without spin–orbit coupling, which is strong on Rh, and can change which is lowest."], "caution": "The crystal's structure or ground state is in some doubt; see the notes after the results.", "structure": {"cell": {"a": 4.556, "c": 10.964}, "sites": [["Ba", "2g", 0, 0.5, 0.2497], ["Mg", "1a", 0, 0, 0], ["Rh", "1c", 0.5, 0.5, 0.5], ["Rh", "1d", 0, 0, 0.5], ["Rh", "2g", 0, 0.5, 0.8714], ["Sb", "1b", 0.5, 0.5, 0], ["Sb", "2g", 0, 0.5, 0.6252]], "relaxed_in": "r²SCAN", "starting_structure": "a calculated one from the Alexandria database"}, "values": {"sites": {"Sb1": {"isomer_shift_mm_per_s": 1.74, "quadrupole_coupling_mm_per_s": 4.16, "Vzz_1e21_V_per_m2": -9.48, "asymmetry": 0, "Vzz_axis": "along c", "contact_hyperfine_field_T": null}, "Sb2": {"isomer_shift_mm_per_s": 1.48, "quadrupole_coupling_mm_per_s": 1.15, "Vzz_1e21_V_per_m2": -2.62, "asymmetry": 0.88, "Vzz_axis": "along c (towards a neighbouring Rh)", "contact_hyperfine_field_T": null}}, "mean_isomer_shift_mm_per_s": 1.56}, "ground_state": {"method": "r²SCAN", "program": "dft", "energy_above_hull_meV_per_atom": 79, "magnetic_order": "ferromagnetic", "kind_of_order_is_decided_in_this_method": false}, "notes_on_the_results": {"notes": ["At Sb1 the calculation gives a contact hyperfine field of −1.1 T, counted as positive along the crystal's net spin moment.", "At Sb2 the calculation gives a contact hyperfine field of +4.7 T, counted as positive along the crystal's net spin moment.", "By Löwdin's projections, Sb1's valence shell holds 1.53 s and 3.61 p electrons, of which the p orbital along the axis of Vzz holds 1.20 electrons, and the two across it 1.20 each on average; Sb2's valence shell holds 1.49 s and 3.37 p electrons, of which the p orbital along the axis of Vzz holds 1.14 electrons, and the two across it 1.12 each on average. These counts move charge from anions to cations, so they compare only between sites with like neighbours, and to about 0.03 electron. In our tests an imbalance of under 0.2 electron followed the gradient poorly. In a few test crystals an s electron was worth about −19 mm/s of shift, and a p electron +1.", "The remaining notes are on the crystal's structure and ground state.", "The magnetic order is undecided, since the lowest states are too close to rank with confidence. DFT often gives a metal weak moments that the real one lacks, so this one's may not be real."]}, "run_times": {"this_property": ["r²SCAN single point with electric field gradients, 2 runs (10 atoms, spin-polarised): 64 s (784 k-points) and 1.9 min (1,690 k-points) on 16 vCPUs (AMD EPYC).", "r²SCAN single point (10 atoms, 512 k-points, spin-polarised): 69 s on 16 vCPUs (AMD EPYC).", "Together these used 66 vCPU-minutes."]}}